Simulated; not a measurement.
{"reaction": "[WO₂F₃(H₂O)]⁻ + HF ⇌ [WOF₄(OH)]⁻ + H₂O", "what": "Exchange of hydroxide, oxide or water for HF, to give W(VI) with 4 × fluoride, at a net charge of −1", "ligand": {"name": "fluoride", "as_a_neutral_molecule": "HF", "SMILES_without_its_movable_protons,_and_with_its_donors_numbered": "[F-:1]"}, "about": "An equilibrium in water at 25 °C and infinite dilution, of the sort that decides what wet etches, cleans and polishes dissolve and keep in solution. A complex here has one central atom, and is given in its lowest form found, with whatever number of bound waters that has. Ions and ligands are crossed to fill series, so many of these species would really precipitate, polymerise or react further, or form too slowly to be seen, and none of that is considered.", "series": ["Exchange of hydroxide, oxide or water for HF, to give M(VI) with 4 × fluoride, at a net charge of −1", "Exchange of hydroxide, oxide or water for L, with a charge of 0, to give W(VI) with 4 × L, at a net charge of −1", "Exchange of hydroxide, oxide or water for HF, to give W(VI) with n × fluoride, at a net charge of −1", "Exchange of hydroxide, oxide or water for HF, to give W(VI) with 4 × fluoride, at a net charge of q"], "method": {"solvent": "There are two models of the water, both inside a continuum. The fuller one gives each solute 12 explicit outer waters, beyond any that are bound to its centre. The other has no outer waters. The continuum has no hydrogen bonds, and hydrates small or highly charged ions too weakly, so without outer waters a reaction that neutralises charge is often too favourable by many powers of ten.", "structures": "The learned potential OrbMol-v2, with a cheap continuum and corrections from DFT, searched the number of bound waters, the donors, the protons' places, the shape and the conformation. The lowest forms were then relaxed in B3LYP-D4 by PySCF, in C-PCM water with SMD's radii, with def2-SVP on H to F, def2-TZVP on heavier atoms (less the main groups' f functions), and diffuse functions on N, chalcogens and halogens. They were ranked by their free energy in ωB97M-V, the main method, less 8 kJ/mol for each bound water, which is our estimate of its gain from outer waters. The lowest was given outer waters, as were any close second and any likely form with one or two more bound waters, which may last only among outer ones. The lowest of those was then taken, by that method and the potential's vibrations, or by DFT's own where those were in doubt. It's used in every method. The model with no outer waters uses the form from which that cluster was begun, which needn't be its own lowest. Except under its clusters, a species is described below as it is with no outer waters.", "outer_waters": "The learned potential searched about 250 arrangements of the outer waters on that form, and B3LYP-D4 relaxed the whole of the likeliest cluster in which the solute keeps its protons and ligands. Its vibrations are from one-sided differences of DFT's forces, less the potential's estimate of their anharmonic error. A solute X has the chemical potential of X(H₂O)₁₂, less that of (H₂O)₁₂ at a twelfth of the liquid's concentration. One minimum so stands for the liquid's many arrangements. Bound waters may come off as it relaxes, which leaves more than 12 outer ones, and those further ones are subtracted at water's own chemical potential. The solute's conformation isn't searched again among the waters, so it may keep an inner hydrogen bond that they would really open. A free ligand, or an ion with only water's ligands, usually has the mean of two or three independent searches. Any CCSD(T) value with outer waters is ωB97M-V's, plus what CCSD(T) changes in the reaction without them, in which each proton is for this counted as H₃O⁺ less H₂O. There is none if a species has another form among the waters.", "free_energies": "All methods share the terms for nuclear motion: a rigid rotor with B3LYP-D4's unscaled harmonic vibrations, from differences of its forces, with Grimme's free-rotor entropy for modes under about 100 cm⁻¹. Small imaginary wavenumbers, which waters' nearly free turns often give, count as real. The terms include the spin's multiplicity and the symmetry number, which for a complex and its clusters is that of its donors on the nearest ideal polyhedron, halved if it's chiral and its ligand isn't. A linear complex has the whole molecule's, if that is larger. Other forms, conformers and orbital degeneracy aren't counted. Solutes are at 1 mol/L, and water is the pure liquid.", "stand_ins": "So it searched again, with a closed-shell element standing in for the centre, for the forms and outer waters of [WO₂F₃(H₂O)]⁻, and for the forms and outer waters of [WOF₄(OH)]⁻. DFT relaxed both results with the real element, and the second was taken if it was clearly lower or a new form.", "energies": "Final energies are single points by PySCF, in the def2-TZVPD basis with density fitting, in SMD's continuum of water at 25 °C, with SMD18's radii for Br and I and at least 2 Å for each metal. Elements past Kr have def2's scalar-relativistic core potentials, and there is no other relativity, no spin–orbit coupling and no counterpoise correction. The second continuum is C-PCM, with 1.2 times the van der Waals radii (1.32 Å for H, and at least 2.4 Å for metals) and no surface tensions. The values in a vacuum are on the same structures. There most ions with two or more negative charges don't bind their last electrons, which only the basis holds in. CCSD(T) is a composite estimate of its basis limit in a vacuum, with ωB97M-V's solvation energy added: Hartree–Fock in quadruple zeta, MP2's correlation extrapolated from triple and quadruple zeta (both by PySCF), and Psi4's DLPNO-CCSD(T) less its local MP2 in triple zeta, with its normal cut-offs, but for a tight one on pairs and looser ones on triples. The bases are jun-cc-pV(n+d)Z for H, B to F and Al to Cl, cc-pwCVnZ for the d block, and aug-cc-pwCVnZ less its highest diffuse shell for the heavier p block, with core potentials from Cu on. The d block's outer cores and the heavier p block's d shells are correlated, and other cores are frozen. On 14 small reactions of ours, the local approximation was 0.014 eV (0.6% of their mean size) from canonical CCSD(T) on average, and at most 0.04 eV (3%), and bound every complex a little too weakly. The local approximation can err more for a metal's oxo ions than for other species. On seven such reactions it was within 0.04 eV of canonical CCSD(T) for four, and off by 1.0, 2.2 and 2.3 powers of ten for the rest, the last being for HMnO₄'s pKa with no outer waters, which it puts at −2.0 against the canonical −4.3 (about 50% off).", "water": "With outer waters, a water molecule's chemical potential is the step from (H₂O)₁₂ to (H₂O)₁₃, by the means of about 16 searches of each. Without them, it's that of one molecule in the continuum, at 55.34 mol/L.", "properties": "Charges, spins and Wiberg's bond orders are of ωB97M-V's orbitals in SMD, in intrinsic atomic orbitals that are built on the free atoms' Hartree–Fock orbitals. The frontier levels are that calculation's too, where the lowest empty one is often a diffuse state, and the dipole is about the centre of mass.", "tests": "Of 464 species that were searched again with twice the starts, 13 came out over 14 kJ/mol lower with outer waters, which is 2.5 powers of ten in a constant, and 13 as much higher. The largest fall was 25 kJ/mol. Of 925 searches of outer waters on ions that had several, 1 ended over 25 kJ/mol above their middle one, or the lower of two. Such a stray is left out, but wouldn't be noticed in a complex with a ligand, which nearly always has only one. In 189 reactions with no outer waters, ωB97M-V/def2-QZVPPD was 2.9 kJ/mol from the main method on average (4.2% of their free energies' mean size). In 189 reactions with no outer waters, ωB97M-V by Psi4 was 0.9 kJ/mol from the main method on average (1.3% of their free energies' mean size).", "runs": "The runs below include those on rival forms, whose warnings needn't apply to the forms that are used."}, "results": [{"model": "with 12 outer waters", "equation": "[WO₂F₃(H₂O)]⁻ + HF ⇌ [WOF₄(OH)]⁻ + H₂O", "known_error": "We found too few measured constants of this sort to check it. As a rough guide, this is the check of our binding constants. Against 553 binding constants that were measured, or follow from measured constants, ωB97M-V's values with 12 outer waters were 2.5 powers of ten off on average (50% of their mean size), with a mean error of +1.8.", "scatter": "Independent searches of one solute's outer waters scatter by about 6 kJ/mol, which here is a standard deviation of about 1.5 in the value.", "log₁₀ K of exchange": {"ωB97M-V": -2.1, "PBE0-D3(BJ)": -2.2, "r²SCAN-D4": -3.1}}, {"model": "with no outer waters", "equation": "[WO₂F₃(H₂O)]⁻ + HF ⇌ [WOF₄(OH)]⁻ + H₂O", "known_error": "We found too few measured constants of this sort to check it. As a rough guide, this is the check of our binding constants. Against 553 binding constants that were measured, or follow from measured constants, ωB97M-V's values with no outer waters were 9.3 powers of ten off on average (185% of their mean size), with a mean error of +9.3.", "log₁₀ K of exchange": {"ωB97M-V": 3.0, "PBE0-D3(BJ)": 2.9, "r²SCAN-D4": 4.1, "LC-ωPBE-D3(BJ)": 3.7}, "in_another_continuum": {"ωB97M-V in C-PCM": 3.7}}], "free_energy's_parts_kJ_per_mol": {"ωB97M-V energy in a vacuum": -70.3, "ωB97M-V SMD solvation": 44.3, "B3LYP-D4 nuclear motion, with spin and symmetry": 9.0, "total with no outer waters": -16.9, "ωB97M-V change to the model with outer waters": 28.7, "total with 12 outer waters": 11.7}, "species": [{"species": "[WO₂F₃(H₂O)]⁻", "spin": "singlet", "coordination_number": 6, "shape": "distorted octahedral", "opposite_each_other": ["F and F", "F and O", "H₂O and O"], "bonds_to_the_centre": [{"donor": "F", "B3LYP-D4_lengths_Å": [1.932, 1.934, 1.999], "ωB97M-V_bond_orders": [0.59, 0.59, 0.47]}, {"donor": "O", "B3LYP-D4_lengths_Å": [1.732, 1.746], "ωB97M-V_bond_orders": [1.68, 1.6]}, {"donor": "H₂O", "B3LYP-D4_lengths_Å": [2.368], "ωB97M-V_bond_orders": [0.19]}], "ωB97M-V_charges_e": {"W": 2.17, "F, on average": -0.6, "H₂O": 0.13, "O, on average": -0.75}, "most_positive_proton": {"on": "O", "ωB97M-V_charge_e": 0.435, "B3LYP-D4_bond_length_Å": 0.971}, "ωB97M-V_levels_eV": {"highest filled": -10.706, "lowest empty": 0.763}, "ωB97M-V_dipole_D": 6.87, "ωB97M-V_SMD_solvation_energy_kJ_per_mol": -284.5, "CCSD_T1_diagnostic": 0.0207, "B3LYP-D4_zero_point_energy_kJ_per_mol": 96.0, "symmetry_number": 1, "searched": {"relaxations by the learned potential": 704, "constitutions ranked by DFT": 23, "forms that DFT began to relax": 23}, "other_forms": [{"form": "[WO₂F₃]⁻", "spin": "singlet", "shape": "trigonal bipyramidal", "donors": {"F": 3, "O": 2}, "free_energy_above_it_with_no_outer_waters_kJ_per_mol": {"ωB97M-V": 4.5, "PBE0-D3(BJ)": -1.8, "r²SCAN-D4": 5.3, "LC-ωPBE-D3(BJ)": 1.0}}], "its_clusters_with_outer_waters": [{"hydrogen_bonds_given_to_the_outer_waters": 2, "hydrogen_bonds_taken_from_them": 6, "ωB97M-V_charge_on_them_e": -0.1, "B3LYP-D4_bonds_to_the_centre_Å": {"F": [1.934, 1.937, 2.061], "O": [1.729, 1.74], "H₂O": [2.289]}, "ωB97M-V_chemical_potential_less_that_with_no_outer_waters_kJ_per_mol": 7.9}]}, {"species": "HF", "spin": "singlet", "most_positive_proton": {"on": "F", "ωB97M-V_charge_e": 0.511, "B3LYP-D4_bond_length_Å": 0.936}, "ωB97M-V_most_negative_donor's_charge_e": -0.51, "ωB97M-V_levels_eV": {"highest filled": -14.327, "lowest empty": 2.126}, "ωB97M-V_dipole_D": 2.17, "ωB97M-V_SMD_solvation_energy_kJ_per_mol": -17.9, "CCSD_T1_diagnostic": 0.01, "B3LYP-D4_zero_point_energy_kJ_per_mol": 23.4, "symmetry_number": 1, "searched": {"relaxations by the learned potential": 88, "constitutions ranked by DFT": 1, "forms that DFT began to relax": 1}, "its_clusters_with_outer_waters": [{"hydrogen_bonds_given_to_the_outer_waters": 1, "hydrogen_bonds_taken_from_them": 2, "ωB97M-V_charge_on_them_e": 0.17, "ωB97M-V_chemical_potential_less_that_with_no_outer_waters_kJ_per_mol": -12.1}, {"hydrogen_bonds_given_to_the_outer_waters": 1, "hydrogen_bonds_taken_from_them": 1, "ωB97M-V_charge_on_them_e": 0.16, "ωB97M-V_chemical_potential_less_that_with_no_outer_waters_kJ_per_mol": -9.1}, {"hydrogen_bonds_given_to_the_outer_waters": 1, "hydrogen_bonds_taken_from_them": 2, "ωB97M-V_charge_on_them_e": 0.17, "ωB97M-V_chemical_potential_less_that_with_no_outer_waters_kJ_per_mol": -8.6}]}, {"species": "[WOF₄(OH)]⁻", "spin": "singlet", "coordination_number": 6, "shape": "octahedral", "opposite_each_other": ["F and F", "F and O", "F and OH"], "bonds_to_the_centre": [{"donor": "F", "B3LYP-D4_lengths_Å": [1.914, 1.914, 1.933, 2.012], "ωB97M-V_bond_orders": [0.64, 0.64, 0.6, 0.45]}, {"donor": "O", "B3LYP-D4_lengths_Å": [1.721], "ωB97M-V_bond_orders": [1.78]}, {"donor": "OH", "B3LYP-D4_lengths_Å": [1.895], "ωB97M-V_bond_orders": [0.93]}], "ωB97M-V_charges_e": {"W": 2.29, "F, on average": -0.58, "OH": -0.34, "O": -0.64}, "most_positive_proton": {"on": "O", "ωB97M-V_charge_e": 0.424, "B3LYP-D4_bond_length_Å": 0.973}, "ωB97M-V_levels_eV": {"highest filled": -11.89, "lowest empty": -0.268}, "ωB97M-V_dipole_D": 3.23, "ωB97M-V_SMD_solvation_energy_kJ_per_mol": -227.3, "CCSD_T1_diagnostic": 0.0208, "B3LYP-D4_zero_point_energy_kJ_per_mol": 64.3, "symmetry_number": 1, "searched": {"relaxations by the learned potential": 704, "constitutions ranked by DFT": 18, "forms that DFT began to relax": 13}, "B3LYP-D4_harmonic_wavenumbers_cm⁻¹": "128 144 180 217 223 250 285 302 309 461 483 533 567 587 651 711 974 3755", "B3LYP-D4_atoms_Å": "W 0.000 0.000 0.000; F 1.534 0.496 1.031; F -1.012 1.116 1.333; F -1.739 -0.510 -0.615; F -0.235 -1.393 1.319; O 0.028 1.591 -1.030; O 0.867 -0.934 -1.156; H -0.391 2.392 -0.671", "its_clusters_with_outer_waters": [{"hydrogen_bonds_given_to_the_outer_waters": 1, "hydrogen_bonds_taken_from_them": 4, "ωB97M-V_charge_on_them_e": -0.05, "B3LYP-D4_bonds_to_the_centre_Å": {"F": [1.905, 1.929, 1.932, 2.048], "O": [1.717], "OH": [1.873]}, "ωB97M-V_chemical_potential_less_that_with_no_outer_waters_kJ_per_mol": 17.6}], "the_first_cluster's_B3LYP-D4_atoms_Å": "W 0.000 0.000 0.000; F 1.864 0.046 0.390; F -0.062 1.565 1.319; F -1.924 0.138 0.059; F -0.217 -1.002 1.638; O 0.082 1.307 -1.339; O 0.076 -1.364 -1.040; H -0.102 2.305 -1.245; O 3.684 -0.637 -3.098; H 3.384 0.257 -2.821; H 3.194 -0.805 -3.934; O -3.000 2.691 -0.797; H -2.740 1.820 -0.448; H -2.157 3.188 -0.846; O 2.236 -1.084 -5.461; H 1.665 -0.282 -5.604; H 2.806 -1.128 -6.243; O -3.474 2.166 -3.461; H -3.351 2.396 -2.506; H -3.441 3.015 -3.928; O -1.210 0.607 -3.793; H -2.015 1.174 -3.741; H -0.732 0.794 -2.961; O 2.645 1.884 -2.437; H 1.760 1.601 -2.134; H 3.012 2.397 -1.676; O 1.213 3.875 1.045; H 0.776 3.028 1.301; H 1.175 4.450 1.824; O 0.635 1.098 -5.762; H -0.064 0.961 -5.076; H 1.151 1.876 -5.447; O 3.551 3.254 -0.236; H 4.050 4.066 -0.411; H 2.749 3.535 0.271; O -0.422 3.828 -1.103; H -0.149 4.355 -1.870; H 0.166 4.089 -0.352; O 4.958 1.170 0.958; H 4.492 1.937 0.554; H 5.854 1.492 1.133; O 2.177 3.195 -4.774; H 1.650 3.986 -4.586; H 2.368 2.795 -3.887"}], "run_times": ["a search by a learned potential (OrbMol-v2, with a cheap continuum), with single points by B3LYP-D4 in C-PCM water in PySCF, 4 runs (2 to 12 atoms): 18 to 103 s each on 8 vCPUs (AMD EPYC).", "relaxation of the likeliest forms by B3LYP-D4 in C-PCM water, in PySCF, 7 runs (2 to 9 atoms): 16 to 419 s each on 4 vCPUs (AMD EPYC).", "a search by a learned potential (OrbMol-v2, with a cheap continuum), with single points and forces by B3LYP-D4 in C-PCM water in PySCF, 2 runs (11 to 12 atoms): 115 to 150 s each on 8 vCPUs (AMD EPYC, Intel Xeon).", "a search by a learned potential (OrbMol-v2, with a cheap continuum and a closed-shell stand-in for the centre), with single points by B3LYP-D4 in C-PCM water in PySCF, 2 runs (11 to 12 atoms): 68 to 95 s each on 8 vCPUs (AMD EPYC).", "a search by a learned potential (OrbMol-v2, with a cheap continuum and a closed-shell stand-in for the centre), with single points and forces by B3LYP-D4 in C-PCM water in PySCF, 2 runs (11 to 12 atoms): 133 to 201 s each on 8 vCPUs (AMD EPYC, Intel Xeon).", "vibrations by B3LYP-D4 in C-PCM water, in PySCF, 5 runs (2 to 9 atoms): 5 to 215 s each on 4 vCPUs (AMD EPYC).", "def2-TZVPD single points in PySCF, in four functionals in SMD water, and in ωB97M-V also in C-PCM and a vacuum, 11 runs (2 to 9 atoms): 9 to 261 s each on 4 vCPUs (AMD EPYC, Intel Xeon).", "a search for forms with more bound waters by a learned potential (OrbMol-v2, with a cheap continuum), with single points by B3LYP-D4 in C-PCM water in PySCF, 2 runs (11 to 12 atoms): 26 s each on 8 vCPUs (AMD EPYC).", "a search of outer waters by a learned potential (OrbMol-v2, with a cheap continuum), 5 runs (38 to 45 atoms): 374 to 863 s each on 32 vCPUs (AMD EPYC, Intel Xeon).", "relaxation with outer waters by B3LYP-D4 in C-PCM water, in PySCF, 7 runs (38 to 45 atoms): 313 to 1,247 s each on 16 vCPUs (AMD EPYC, Intel Xeon).", "a search of outer waters by a learned potential (OrbMol-v2, with a cheap continuum), with a closed-shell stand-in for the centre, 2 runs (44 to 45 atoms): 984 to 1,310 s each on 32 vCPUs (AMD EPYC).", "vibrations with outer waters by B3LYP-D4 in C-PCM water, in PySCF, 6 runs (38 to 45 atoms): 856 to 2,274 s each on 32 vCPUs (AMD EPYC).", "def2-TZVPD single points in PySCF, in three functionals in SMD water, 2 runs (44 to 45 atoms): 821 to 1,003 s each on 16 vCPUs (AMD EPYC, Intel Xeon).", "def2-TZVPD single points in PySCF, in three functionals in SMD water, 3 runs (38 atoms): 551 to 857 s each on 8 vCPUs (AMD EPYC, Intel Xeon).", "relaxation of the likeliest forms by B3LYP-D4 in C-PCM water, in PySCF (11 atoms): 114 s on 8 vCPUs (AMD EPYC)."]}